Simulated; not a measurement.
{"formula": "Sr2Pd4AuSn3", "space_group": "P-4m2", "property": "Bader charges", "method": {"name": "r²SCAN, with Bader's analysis of the density", "program": "our DFT code", "known_error": "In our tests on over 100 crystals, our DFT code's and VASP's mean charges of an element differed by 0.01 e in the median, and by about 0.3 e at most, in perchlorates, where our DFT code's match a calculation with all the electrons."}, "notes": ["A Bader charge is not an oxidation state: in a salt it's usually smaller, and in an alloy it also counts how the atoms share the space.", "Our own script averages the atoms' charges, and gives any maximum of the density on a bond between two like atoms of a non-metal or metalloid to those atoms.", "Electrons between the atoms, as in an electride, count as an atom's unless the density has a maximum there.", "The values leave out spin–orbit coupling."], "values": {"mean_charges_e": {"Sr": 1.44, "Pd": -0.74, "Au": -0.6, "Sn": 0.22}, "mean_basin_volumes_Å3": {"Sr": 19.4, "Pd": 23.4, "Au": 24.8, "Sn": 23.7}}, "structure": {"cell": {"a": 4.568, "c": 10.926}, "sites": [["Sr", "2g", 0, 0.5, 0.2565], ["Pd", "1a", 0, 0, 0], ["Pd", "1b", 0.5, 0.5, 0], ["Pd", "2g", 0, 0.5, 0.6367], ["Au", "1c", 0.5, 0.5, 0.5], ["Sn", "1d", 0, 0, 0.5], ["Sn", "2g", 0, 0.5, 0.8765]], "relaxed_in": "r²SCAN", "starting_structure": "a calculated one from the Alexandria database"}, "ground_state": {"method": "r²SCAN", "program": "our DFT code", "energy_above_hull_meV_per_atom": 34, "magnetic_order": "none"}, "run_times": {"this_property": ["Our DFT code, r²SCAN single point with Bader charges (10 atoms, 384 k-points): 44 s on 4 vCPUs (AMD EPYC)."]}}